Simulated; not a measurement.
{"formula": "Tl2HgUI6", "space_group": "P1", "property": "band gap", "method": {"name": "HSE06, without phonons or spin–orbit coupling", "program": "dft", "known_error": "We have no test on such magnets, and in our tests on four magnetic dioxides of actinides HSE06 missed the measured gap by 0.3 eV on average."}, "notes": ["The least direct gap is taken within one spin.", "Spin–orbit coupling, which is left out, may narrow this gap.", "In our tests on 202 insulators with thallium, it took 0.15 eV off the gap in the median, and up to 1.0.", "HSE06's band edges were sought on its k-mesh, at points where the ground state's bands lie at or near their edges, and where its own levels pointed to a narrower gap. So a place that symmetry doesn't fix is usually taken from those bands, and is only rough.", "Coordinates of k are in the reciprocal axes of the conventional cell.", "The remaining notes are on the crystal's structure and ground state.", "The ground state's moments on uranium are the spins alone, without the orbital moments that spin–orbit coupling brings. The real moments on uranium, and their order, may be quite different, or they may vanish.", "An order of f orbitals can distort a crystal far more here than it really does.", "r²SCAN+U can choose the wrong magnetic order, or give one to a crystal that really has none."], "caution": "The crystal's structure or ground state is in some doubt; see the notes after the results.", "values": {"band_gap_eV": 2.3, "gap_type": "indirect", "valence_top_at": "near k = (0.33, 0, 0.17)", "conduction_bottom_at": "zone-boundary point k = (0.5, 0.5, 0)", "least_direct_gap_eV": 2.34, "least_direct_gap_at": "near k = (0.33, 0, 0.17)", "band_gap_with_spin_orbit_eV": null, "sizes_of_the_largest_moments_within_atomic_spheres_μB": {"U": 2.02}}, "structure": {"cell": {"a": 8.037, "b": 8.235, "c": 8.804, "alpha": 70.86, "beta": 79.11, "gamma": 65.58}, "sites": [["Tl", "1a", 0, 0, 0], ["Tl", "1a", 0.3318, 0.577, 0.4301], ["Hg", "1a", 0.9293, 0.9186, 0.4333], ["U", "1a", 0.3499, 0.372, 0.9543], ["I", "1a", 0.0544, 0.5279, 0.1941], ["I", "1a", 0.0648, 0.4012, 0.7562], ["I", "1a", 0.3184, 0.762, 0.7474], ["I", "1a", 0.3865, 0.9781, 0.148], ["I", "1a", 0.631, 0.359, 0.1443], ["I", "1a", 0.6468, 0.2109, 0.7161]], "relaxed_in": "r²SCAN+U (U = 1 eV on uranium)", "starting_structure": "a calculated one from the Alexandria database"}, "ground_state": {"method": "r²SCAN+U", "program": "dft", "energy_above_hull_meV_per_atom": 75, "band_gap_eV": 1.37, "band_gap_with_spin_orbit_eV": 1.28, "magnetic_order": "ferromagnetic", "kind_of_order_is_decided_in_this_method": false}, "notes_on_the_results": {"notes": ["Both edges belong to the majority spin.", "HSE06 was started in more than one way, since it can stay in whichever state of an open shell it begins with.", "The run that is given began from a filling of the orbitals that a search in PBEsol+U had found, with a U on the d or f orbitals in its semilocal first stage alone.", "It ends 1.2 meV per atom below the state that HSE06 reaches from r²SCAN+U's moments alone, on the same structure.", "HSE06 with spin–orbit coupling isn't set up here for magnets. The change that the coupling makes in r²SCAN+U would leave a gap of 2.21 eV, but what it does to this partly filled shell there needn't hold in HSE06.", "The remaining notes are on the crystal's structure and ground state.", "The crystal's relaxation moved far from the starting structure.", "The crystal's relaxation began in space group R3 with 10 atoms in the primitive cell, and didn't keep that symmetry.", "The magnetic order is undecided, since the lowest states are too close to rank with confidence. The spins lie 8.0 Å or more apart and hardly couple, so they would be paramagnetic at all but the lowest temperatures."]}, "run_times": {"this_property": ["HSE06 single point with band energies, 2 runs (10 atoms, 18 k-points, bands at 11 k-points, spin-polarised): 23 to 29 min each on 32 vCPUs (Intel Xeon).", "PBEsol+U single point, with its SCF unconverged (10 atoms, 8 k-points, spin-polarised): 3.0 min on 4 vCPUs (Intel Xeon).", "PBEsol+U single point, 2 runs (10 atoms, 8 k-points, spin-polarised): 38 s to 6.5 min each on 4 vCPUs (Intel Xeon).", "PBEsol+U search for the lowest filling of the orbitals (10 atoms, 8 k-points, spin-polarised, light settings): 7.7 min on 4 vCPUs (Intel Xeon).", "Together these used 29 vCPU-hours."]}}